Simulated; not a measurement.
{"step": "Ir(hfac)(CO)2* → Ir(CF3C(O)CC(CF3)O)(CO)2* + H*", "abbreviations": {"hfac": "hexafluoroacetylacetonate, C5HO2F6"}, "face": "Ir(100)", "about": "Part of a network of reactions for the thermal atomic layer deposition of Ir on itself. The slab was cut from the crystal at rev-vdW-DF2's lattice (a = 3.859 Å), and is 7.7 Å thick, with its lowest 60% of atoms held. In rev-vdW-DF2 its surface energy is 22% above that of the lowest face that was tried, (111). In rev-vdW-DF2's tests of this slab with Cl, CO and an adatom, a finer k-mesh than the energies' moved an energy of adsorption by up to 0.009 eV (0.5%), a wider cell (where the site was the same) by 0.02 eV (0.9%), and more held layers by 0.06 eV (3.3%), where the percentages are of those energies' mean size. This face is as it was cut. A real clean Ir(100) takes on a denser, nearly hexagonal top layer, which many adsorbates undo, and which wasn't calculated.", "method": "Plane-wave PAW DFT in our DFT code. rev-vdW-DF2 made the structures and vibrations, from starts that learned potentials proposed, and r²SCAN+rVV10, optB88-vdW and RPBE are single points on those structures. optB88-vdW is close kin to rev-vdW-DF2, so their agreement shows little, and RPBE has no dispersion, so it binds large fragments too weakly. A star marks what is adsorbed. Each fragment is alone in its cell on a clean face, where a film that grows is crowded and rough. Energies are electronic, with no zero-point energy unless they say so. The slab is Ir125, with its lowest 75 atoms held, in a cell of 1.86 nm² by 25 Å, with a dipole correction. Its k-mesh is 2×2 shifted for structures and 3×3 shifted for energies, which are extrapolated from a Gaussian smearing of 0.2 eV. Each energy had a search for lower electronic states. rev-vdW-DF2's also tested for a magnet, and the other methods have spin only where it found one. Wavenumbers are with the slab held still, so by the reduced mass the stretch of a bond to one of its atoms is too low, by up to about half where that atom is much the lighter. Reactants and products are each at their lowest found, and apart, from runs that aren't among those timed here. For a metal complex that any cycle doses, a whole silane, H2, O2, O3 and N2O, that is only among the forms in which it lands from the gas. Free molecules and solids were relaxed in rev-vdW-DF2 too, in cells and meshes of their own, and each method has one cutoff for them and the slab. Atoms count as bonded within 1.22 times the sum of their covalent radii plus 0.1 Å, and hollows of different stacking aren't told apart.", "search": "The learned potential PET-MAD began 18 scans and 40 guesses with the bonds half made, and refined the lowest, which it also tried at 24 other places. Another learned potential climbed from 32 copies of the lowest tops. DFT tried 3 of the lowest paths, and a lower one may exist. Moves between sites and conformers are taken to be faster than the step. One calculator jumped between all these structures, which is the likely cause of any warning on its trajectory's energy.", "known_errors": ["Against 15 barriers of small molecules on Ru, Rh, Ir and NiAl, derived from measurements (three are those of functionals that match molecular beams, one of them RPBE), the mean absolute error was 0.41 eV (46% of the mean size) in rev-vdW-DF2, 0.50 (55%) in r²SCAN+rVV10, 0.35 (39%) in optB88-vdW and 0.16 (18%) in RPBE. On average rev-vdW-DF2 put the 7 from the gas 0.56 eV (77%) too low, the 5 splittings on the surface 0.29 eV (31%) too low and the 3 recombinations 0.28 eV (22%) too high. In rev-vdW-DF2, 29 differences between them of over 0.2 eV (0.87 on average) were 58% off, and 86% had the right sign. So rev-vdW-DF2 missed our pass mark (0.2 eV and 25%, with differences under 50% off and 85% right in sign). RPBE met it. Trends between faces are barely tested. No measured case had a halogen, a precursor or a large ligand, or was on Mo or a silicide.", "In all 26 whole reactions that were checked against tabulated enthalpies (of metal halides, carbonyls and RuO₄), all four methods put the way from the gaseous precursor to the film too far uphill, by a mean 1.6 to 1.9 eV a molecule (47% to 57% of the mean size). Their spread doesn't show this error, and how it's shared among the steps is unknown.", "A random 162 steps were searched again on PET-MAD alone, about three times as hard and from another seed. In rev-vdW-DF2 its top was over 0.1 eV lower (about 14% of a typical barrier) in 24, and that much higher in 11. Only 10 of the lower ones were converged saddles that lead to the products, and those were at most 0.5 eV lower.", "As a test of the program alone, VASP made r²SCAN+rVV10 single points on the same structures for 1099 steps of smaller fragments without spin. Its barriers differed from our DFT code's by a mean 0.004 eV (0.6% of their mean size), and by at most 0.03."], "outcome": "The top is a saddle that was converged on DFT's forces, with a negative curvature along its mode. DFT relaxations from its two sides gave the structures before and after it. Those could stop at 0.05 eV/Å, so either may be a shelf and no true minimum.", "top_above_the_reactants_eV": {"r²SCAN+rVV10": 0.55, "optB88-vdW": 0.74, "RPBE": 0.83}, "top_above_the_free_molecule_eV": {"rev-vdW-DF2": -2.91, "r²SCAN+rVV10": -3.69, "optB88-vdW": -2.75, "RPBE": -0.13, "range": "3.56 eV, 150% of their mean size (0.94 eV without RPBE)", "signs": "agree"}, "reaction_energy_eV": {"r²SCAN+rVV10": -0.55, "optB88-vdW": -0.33, "RPBE": -0.29, "signs": "agree"}, "rates": {"about": "By transition-state theory, at kT/h over the highest in free energy of the top and the two sides, with no tunnelling, diffusion or count of equivalent paths. Where two fragments meet, a constant is per site, and is to be multiplied by both coverages. The adsorbate's atoms vibrate harmonically on a rigid slab, with imaginary modes and those under 50 cm⁻¹ raised to that, which understates the entropy of what is loosely bound.", "°C": [200, 300, 400], "forward": {"rev-vdW-DF2_zero_point_change_to_the_top_eV": -0.15, "rev-vdW-DF2_prefactor_over_the_top_at_300_°C_per_s": "4.2e+12", "log10_rate_constant_per_s": {"rev-vdW-DF2": [7.8, 8.7, 9.3], "r²SCAN+rVV10": [8.3, 9.1, 9.7], "optB88-vdW": [6.4, 7.5, 8.3], "RPBE": [5.4, 6.7, 7.6], "range": [2.9, 2.4, 2.1], "range_without_RPBE": [1.9, 1.6, 1.4]}}, "backward": {"rev-vdW-DF2_zero_point_change_to_the_top_eV": -0.02, "rev-vdW-DF2_prefactor_over_the_top_at_300_°C_per_s": "9.1e+12", "log10_rate_constant_per_s": {"rev-vdW-DF2": [2.1, 4.0, 5.4], "r²SCAN+rVV10": [1.3, 3.4, 4.9], "optB88-vdW": [1.7, 3.7, 5.1], "RPBE": [1.2, 3.3, 4.7], "range": [0.9, 0.7, 0.7], "range_without_RPBE": [0.8, 0.6, 0.5]}}, "from_the_gas": {"about": "Of an ideal gas that is trapped at every collision, and then either leaves or takes this step, on 15 sites a nm².", "collisions_per_site_and_s_at_10_Pa": [3800.0, 3400.0, 3200.0], "log10_chance_per_collision": {"rev-vdW-DF2": [0.0, 0.0, 0.0], "r²SCAN+rVV10": [0.0, 0.0, 0.0], "optB88-vdW": [0.0, 0.0, 0.0], "RPBE": [-3.2, -3.6, -3.9], "range": [3.2, 3.6, 3.9], "range_without_RPBE": [0.0, 0.0, 0.0]}}}, "in_rev-vdW-DF2": {"apart": {"Ir(hfac)(CO)2*": "Ir to 4 Ir; C to 1 Ir (×3); O to 1 Ir", "Ir(CF3C(O)CC(CF3)O)(CO)2*": "Ir to 4 Ir; O to 1 Ir; C to 1 Ir (×2); O to 2 Ir", "H*": "H to 2 Ir"}, "along_the_path": {"before": {"eV_against_the_top_on_the_structures_mesh": -0.16, "parting_C8–H9_Å": 1.16, "bonded": "Ir to 4 Ir; C to 1 Ir (×2); C to 2 Ir; H to 1 Ir; O to 1 Ir"}, "top": {"eV_against_the_top_on_the_structures_mesh": 0.0, "parting_C8–H9_Å": 1.5, "bonded": "Ir to 4 Ir; C to 1 Ir (×2); C to 2 Ir; H to 1 Ir; O to 1 Ir"}, "after": {"eV_against_the_top_on_the_structures_mesh": -0.75, "parting_C8–H9_Å": 2.77, "bonded": "Ir to 4 Ir; C to 1 Ir (×2); C to 2 Ir; H to 2 Ir; O to 1 Ir"}}, "at_the_top": {"bonds_to_the_slab_Å": {"Ir1–Ir(s)": [2.7, 2.75, 2.75, 2.75], "C4–Ir(s)": [1.99], "C8–Ir(s)": [2.13, 2.17], "H9–Ir(s)": [1.66], "C10–Ir(s)": [2.18], "O11–Ir(s)": [2.05]}, "own_bonds_Å": {"Ir1–C2": 1.89, "C2–O3": 1.15, "Ir1–C4": 2.06, "C4–O5": 1.18, "Ir1–O6": 2.16, "O6–C7": 1.27, "C7–C8": 1.47, "C8–C10": 1.53, "Ir1–O11": 2.25, "C10–O11": 1.42, "C10–C12": 1.54, "C12–F13": 1.35, "C12–F14": 1.36, "C12–F15": 1.35, "C7–C16": 1.55, "C16–F17": 1.35, "C16–F18": 1.35, "C16–F19": 1.35}, "bader_charge_e": -0.7, "bader_charges_e": {"Ir1": 0.65, "C2": 1.01, "O3": -1.07, "C4": 0.84, "O5": -1.06, "O6": -1.01, "C7": 0.81, "C8": -0.22, "C10": 0.4, "O11": -0.9, "C12": 1.76, "F13": -0.63, "F14": -0.61, "F15": -0.64, "C16": 1.79, "F17": -0.64, "F18": -0.63, "F19": -0.6}, "work_function_eV": {"clean": 5.81, "with_it": 5.99}, "d_band_centre_of_the_bonded_atoms_when_clean_eV": -2.03, "largest_move_of_a_slab_atom_Å": 0.16, "wavenumbers_cm-1": "820i 38 43 49 52 61 68 70 74 83 94 103 122 143 160 185 227 231 233 258 271 353 367 379 399 428 445 459 461 468 482 495 504 514 522 563 571 625 637 645 684 731 787 853 941 975 1071 1089 1097 1111 1115 1176 1239 1394 1820 1946 2029", "structure_Å": "Ir1 0.00 0.00 1.98; C2 0.92 -1.07 3.23; O3 1.51 -1.73 3.97; C4 1.42 1.49 2.11; O5 1.91 2.03 3.03; O6 -1.16 1.27 3.28; C7 -2.19 1.73 2.70; C8 -2.91 0.97 1.68; H9 -4.29 1.56 1.76; C10 -3.11 -0.53 1.90; O11 -1.88 -1.23 2.00; C12 -3.93 -0.88 3.16; F13 -4.17 -2.20 3.25; F14 -3.26 -0.50 4.28; F15 -5.12 -0.23 3.18; C16 -2.68 3.04 3.38; F17 -3.87 3.48 2.92; F18 -1.78 4.03 3.25; F19 -2.83 2.78 4.70; Ir(s) -1.36 -1.37 0.03; Ir(s) -1.44 1.46 0.15; Ir(s) 1.35 -1.31 0.04; Ir(s) 1.36 1.50 0.12; Ir(s) -4.24 1.50 0.11; Ir(s) -4.11 -1.25 0.09"}}, "notes": ["Whatever has over nine atoms other than H is in a wider cell than the rest. Each energy is taken against its own cell's clean slab."], "doubts": ["Some of these results are doubtful; see the notes after them."], "notes_on_the_results": {"doubts": ["On PET-MAD the molecule broke as it landed in 66 of 112 tries, so it probably also has a faster way to split than this one."]}, "run_times": ["a search for a fragment's poses with the learned potential PET-MAD (144 atoms): 3,826 s on 16 vCPUs (AMD EPYC).", "a search for a step's saddles with the learned potential PET-MAD (144 atoms): 1,236 s on 16 vCPUs (Intel Xeon).", "rev-vdW-DF2 search for a saddle and its ends in our DFT code, with the learned potential PET-MAD choosing the steps, 2 runs (144 atoms): 1,394 to 2,432 s each on 16 vCPUs (AMD EPYC, Intel Xeon).", "rev-vdW-DF2 relaxation of a slab in our DFT code (125 atoms): 186 s on 16 vCPUs (Intel Xeon).", "a run of our DFT code that needed more memory, 2 runs (125 to 144 atoms): 450 to 530 s each on 16 vCPUs (Intel Xeon).", "rev-vdW-DF2 single point on a slab in our DFT code, with a search for lower electronic states, 2 runs (125 to 144 atoms): 557 to 863 s each on 32 vCPUs (AMD EPYC, Intel Xeon).", "r²SCAN+rVV10 single point on a slab in our DFT code, with a search for lower electronic states, 2 runs (125 to 144 atoms): 405 to 1,366 s each on 16 vCPUs (AMD EPYC, Intel Xeon).", "optB88-vdW single point on a slab in our DFT code, with a search for lower electronic states, 2 runs (125 to 144 atoms): 155 to 427 s each on 16 vCPUs (AMD EPYC, Intel Xeon).", "RPBE single point on a slab in our DFT code, with a search for lower electronic states, 2 runs (125 to 144 atoms): 192 to 231 s each on 16 vCPUs (AMD EPYC, Intel Xeon).", "rev-vdW-DF2 single point on a slab in our DFT code, with a search for lower electronic states (125 atoms): 291 s on 16 vCPUs (Intel Xeon).", "searches for saddles and their ends with a learned potential, and not DFT (144 atoms): 20 s on one shared H100.", "rev-vdW-DF2 force constants of an adsorbate by finite differences in our DFT code, 4 runs (144 atoms): 1,818 to 4,225 s each on 16 vCPUs (Intel Xeon)."]}